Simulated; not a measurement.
{"formula": "La2YRhO6", "space_group": "P2_1/c", "property": "refractive index and optical absorption", "method": {"name": "r²SCAN by independent particles, moved to HSE06's gap, without excitons, local fields, phonons or spin–orbit coupling", "program": "dft", "known_error": "In our tests on 54 crystals with direct gaps over 1.2 eV, it missed the refractive index measured below the gap by 3% on average, while Abbe numbers were about a quarter too high, and absorption near the edge was often only half the measured."}, "notes": ["r²SCAN misplaces the f levels of La, so the transitions from or to them are unreliable.", "If this gap lies between the filled and the empty d levels of Rh, excitations within that shell can absorb light far below it.", "The onsets share the error of HSE06's gap. In our tests on 13 compounds of Ru, Rh or Os without moments, to which it gave under 2.3 eV, HSE06's gap was always wider than the measured one, by 0.35 eV on average.", "The remaining notes are on the crystal's structure and ground state.", "In our tests on compounds of Rh, Ir, Pd, Pt or Au with oxygen or a halogen, the gap in r²SCAN was typically 30 to 50% narrower than HSE06's, which may itself be too wide."], "values": {"refractive_index_at_long_wavelengths": 2.16, "electronic_permittivity": 4.65, "refractive_index_at_589_nm": 2.21, "refractive_index_at_589_nm_by_polarisation": {"perpendicular to the ab plane": 2.19, "along a": 2.21, "along b": 2.23}, "birefringence_at_long_wavelengths": 0.032, "birefringence_at_589_nm": 0.035, "abbe_number": 30, "onset_of_direct_absorption_at_1_per_μm_eV": 3.88, "onset_above_band_gap_eV": 0.25, "onset_of_direct_absorption_at_10_per_μm_eV": 4.35, "direct_absorption_at_589_nm_per_μm": 0, "efficiency_of_an_ideal_solar_cell_0.5_μm_thick_by_direct_absorption_percent": 0.2}, "structure": {"cell": {"a": 5.712, "b": 5.904, "c": 9.88, "beta": 124.25}, "sites": [["La", "4e", 0.2673, 0.0536, 0.7509], ["Y", "2a", 0, 0, 0], ["Rh", "2d", 0.5, 0, 0.5], ["O", "4e", 0.1536, 0.0382, 0.2612], ["O", "4e", 0.2649, 0.6949, 0.0554], ["O", "4e", 0.3678, 0.2098, 0.0563]], "relaxed_in": "r²SCAN", "starting_structure": "a calculated one from the Alexandria database"}, "ground_state": {"method": "r²SCAN", "program": "dft", "energy_above_hull_meV_per_atom": 32, "magnetic_order": "none"}, "notes_on_the_results": {"notes": ["Every transition is moved up by 1.50 eV, which makes the least direct gap 3.73 eV, as in HSE06. The band gap in HSE06 is 3.63 eV, and without phonons nothing is absorbed between the two.", "The transition across r²SCAN's least direct gap, at Γ, is forbidden or nearly so: its Kane energy 2|p|²/m is under 0.01 eV. The first transition at that point whose mean Kane energy is 1 eV or more lies 1.78 eV higher.", "Some polarisation reaches 1 per μm at 3.82 eV, and at 3.96 eV all of them do, a spread of 0.14 eV. The first polarisation lies nearly perpendicular to the ab plane and the last along a, 87° apart.", "Up to 11 eV, the mean ε₂, smoothed, has peaks of 0.96 at 4.4 eV, 5.2 at 6.6 eV and 6.7 at 7.9 eV."]}, "run_times": {"this_property": ["HSE06 single point with band energies (20 atoms, 36 k-points, bands at 9 k-points): 39 s on 16 vCPUs (AMD EPYC).", "r²SCAN single point with independent-particle optics, 2 runs (20 atoms, 75 k-points): 30 s (1 k-point for the optics, 97 empty bands) and 10 min (128 empty bands) on 4 vCPUs (AMD EPYC).", "Together these used 53 vCPU-minutes."]}}